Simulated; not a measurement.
{"formula": "ScInS3", "space_group": "P2_1/m", "property": "electronic permittivity and Born charges", "method": {"name": "HSE06 perturbation theory, with the ions held, on the structure from r²SCAN+rVV10", "program": "dft", "known_error": "In our tests of HSE06 on 19 crystals without moments, the electronic permittivity was typically 2% from the measured one, and at worst 35% too low."}, "notes": ["The indices and the reflectance, at normal incidence, hold well below the gap and above the vibrations, and the polarisability is by Clausius and Mossotti's relation. A single permittivity is a mean over directions, and the single index and the reflectance follow from the mean electronic permittivity. The principal indices are listed lowest first, and the birefringence is their spread.", "Tensors have x along a and y in the plane of a and b, and a Born tensor is that of the atom at its site's listed position, with a row for each direction of the field. An element's sites are numbered in the structure's order.", "The structure's stability wasn't tested in HSE06.", "The remaining notes are on the crystal's structure and ground state.", "The gap in r²SCAN+rVV10 is typically 20 to 30% too narrow, by our tests."], "caution": "The crystal's structure or ground state is in some doubt; see the notes after the results.", "structure": {"cell": {"a": 6.499, "b": 3.853, "c": 9.941, "beta": 99.94}, "sites": [["Sc", "2e", 0.0118, 0.25, 0.1623], ["In", "2e", 0.5109, 0.25, 0.702], ["S", "2e", 0.1509, 0.25, 0.7251], ["S", "2e", 0.3126, 0.25, 0.3809], ["S", "2e", 0.7738, 0.25, 0.9316]], "relaxed_in": "r²SCAN+rVV10", "starting_structure": "a calculated one from the Alexandria database"}, "values": {"electronic_permittivity": 5.56, "refractive_index": 2.36, "principal_refractive_indices": [2.257, 2.388, 2.427], "birefringence": 0.17, "reflectance_below_the_gap": 0.164, "electronic_polarisability_Å3_per_formula_unit": 17.7, "electronic_permittivity_tensor": [[5.82, 0, 0.22], [0, 5.7, 0], [0.22, 0, 5.16]], "born_charges_e": [{"site": "Sc", "mean": 3.56, "tensor": [[3.0, 0, -0.12], [0, 4.35, 0], [0.53, 0, 3.31]]}, {"site": "In", "mean": 3.15, "tensor": [[3.52, 0, 0.57], [0, 2.89, 0], [0.18, 0, 3.04]]}, {"site": "S1", "mean": -2.19, "tensor": [[-2.73, 0, 0.87], [0, -2.61, 0], [0.61, 0, -1.24]]}, {"site": "S2", "mean": -2.13, "tensor": [[-1.75, 0, -0.7], [0, -2.41, 0], [-0.56, 0, -2.23]]}, {"site": "S3", "mean": -2.38, "tensor": [[-2.04, 0, -0.62], [0, -2.22, 0], [-0.76, 0, -2.87]]}]}, "ground_state": {"method": "r²SCAN+rVV10", "program": "dft", "energy_above_hull_meV_per_atom": 77, "magnetic_order": "none"}, "notes_on_the_results": {"notes": ["Light that passes straight through the layers has indices of 2.388 and 2.410, which differ by 0.022.", "The remaining notes are on the crystal's structure and ground state.", "Another structure of this formula, one from Alexandria in space group Cmc2_1, lies 24 meV per atom below the crystal."]}, "run_times": {"this_property": ["HSE06 single point (10 atoms, 18 k-points): 11 s on 16 vCPUs (AMD EPYC).", "HSE06 DFPT permittivity and Born charges with their ground state (10 atoms, 18 k-points, further k-points of its own for the field's response): 1.8 min on 16 vCPUs (AMD EPYC).", "Together these used 32 vCPU-minutes."]}}